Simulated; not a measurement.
{"formula": "C10H14N4O4S", "space_group": "Fdd2", "property": "relaxed structure and formation energy", "method": {"name": "r²SCAN+rVV10", "program": "dft", "known_error": "On molecular and organic crystals with hydrogen in our tests, none with a Hubbard U, it put 14 formation energies 0.1 eV per atom below their measured enthalpies, and made volumes 5% too small, on average. Its competing phases and elements may have used any of our builds. Put on one zero, their energies agreed within 0.13 meV per atom in nine of ten, but about one magnetic run in fifty ended in another state."}, "notes": ["The hull is built from a list of measured and predicted phases of these elements, in the same method. Most of those were relaxed by a learned potential and then loosely by DFT, which in a few left the potential's cell as it was.", "The formation energy leaves out zero-point energy, which matters with so much hydrogen, and in our tests those of compounds rich in N–H bonds lay 0.06 to 0.19 eV per atom below their measured enthalpies.", "The cohesive energy is relative to free atoms, and not to free molecules.", "An organic compound can lie far above the hull and still keep, since its bonds change only over high barriers.", "The groups are judged by their atoms' distances, and leave out bonds to metals.", "A label such as C1 counts that element's sites, in the structure's order.", "The formation energy is relative to graphite, H₂ molecules, O₂ molecules, N₂ molecules and orthorhombic S₈.", "Our list of phases has no other structure of this formula, so none was compared.", "In a crystal of molecules, the gap in r²SCAN+rVV10 was typically 35 to 45% narrower than by G₀W₀ in our tests."], "values": {"formation_energy_eV_per_atom": -0.367, "energy_above_hull_meV_per_atom": 149, "cohesive_energy_eV_per_atom": 4.71, "band_gap_eV": 3.27, "gap_is_direct": true, "least_direct_gap_eV": 3.27, "density_g_per_cm3": 1.53, "volume_Å3_per_atom": 9.41, "magnetic_order": "none", "covalent_groups_of_non_metals_per_formula_unit": {"C5H7N2": 2, "SO4": 1}, "dimensions_of_bonding": 0, "is_polar": true, "nearest_neighbours_Å": {"H–N": 1.02, "C–H": 1.08, "C–N": 1.33, "O–S": 1.49}, "neighbours": {"C1": "1 H at 1.08 Å, 1 N at 1.35 Å and 1 C at 1.37 Å (N–C–C 121°)", "C2": "2 N at 1.33 and 1.36 Å and 1 C at 1.41 Å", "C3, C4 and C5": "1 H at 1.08 Å and 2 C at 1.37 to 1.41 Å (C–C–C 118 to 121°)", "H1 and H6": "1 N at 1.02 Å, facing 1 O at 1.88 to 1.93 Å (N–H···O 162 to 169°)", "H2, H3, H5 and H7": "1 C at 1.08 Å", "H4": "1 N at 1.05 Å, facing 1 O at 1.65 Å (N–H···O 172°)", "O1 and O2": "1 S at 1.49 Å", "N1": "1 H at 1.05 Å and 2 C at 1.35 and 1.36 Å (C–N–C 123°)", "N2": "2 H at 1.02 Å (117° apart) and 1 C at 1.33 Å", "S": "4 O at 1.49 Å"}, "lowest_mixture_of_other_formulas": [{"formula": "NH4CH2O2N", "space_group": "Ibam", "share_of_atoms": 0.333, "formation_energy_eV_per_atom": -0.731, "structure_is_from": "the Materials Project"}, {"formula": "C", "share_of_atoms": 0.273}, {"formula": "(NH4)2SO4", "space_group": "Pna2_1", "share_of_atoms": 0.227, "formation_energy_eV_per_atom": -0.92, "structure_is_from": "the Materials Project"}, {"formula": "(NH4)2S", "space_group": "Fm-3m", "share_of_atoms": 0.167, "formation_energy_eV_per_atom": -0.377, "structure_is_from": "OQMD"}], "energy_above_that_mixture_meV_per_atom": 149}, "structure": {"cell": {"a": 12.583, "b": 16.471, "c": 11.981}, "sites": [["C", "16b", 0.0211, 0.1328, 0], ["C", "16b", 0.0757, 0.2224, 0.8549], ["C", "16b", 0.0792, 0.3482, 0.1387], ["C", "16b", 0.101, 0.0794, 0.9766], ["C", "16b", 0.0917, 0.4179, 0.0775], ["H", "16b", 0.0091, 0.336, 0.8277], ["H", "16b", 0.0374, 0.3766, 0.5649], ["H", "16b", 0.0142, 0.3074, 0.1189], ["H", "16b", 0.0567, 0.2615, 0.4554], ["H", "16b", 0.0402, 0.4322, 0.0079], ["H", "16b", 0.1079, 0.3057, 0.7352], ["H", "16b", 0.1079, 0.0243, 0.0249], ["O", "16b", 0.053, 0.062, 0.3547], ["O", "16b", 0.0812, 0.4595, 0.713], ["N", "16b", 0.0103, 0.2022, 0.9405], ["N", "16b", 0.0585, 0.2913, 0.7994], ["S", "8a", 0, 0, 0.2837]], "relaxed_in": "r²SCAN+rVV10", "before_relaxation": {"source": "a measured one from the Crystallography Open Database", "space_group": "Fdd2", "cell": {"a": 12.873, "b": 16.835, "c": 12.035}, "sites": [["C", "16b", 0.0161, 0.1354, 0], ["C", "16b", 0.071, 0.2239, 0.8575], ["C", "16b", 0.0878, 0.3518, 0.1407], ["C", "16b", 0.0932, 0.0842, 0.9774], ["C", "16b", 0.0984, 0.4202, 0.0806], ["H", "16b", 0.0058, 0.3223, 0.8195], ["H", "16b", 0.031, 0.376, 0.5564], ["H", "16b", 0.0344, 0.3166, 0.1238], ["H", "16b", 0.0435, 0.2638, 0.4573], ["H", "16b", 0.053, 0.4313, 0.0226], ["H", "16b", 0.0978, 0.3042, 0.7488], ["H", "16b", 0.1007, 0.0378, 0.0186], ["O", "16b", 0.0503, 0.0609, 0.3589], ["O", "16b", 0.0795, 0.4615, 0.7178], ["N", "16b", 0.0062, 0.2042, 0.9407], ["N", "16b", 0.0565, 0.2914, 0.8021], ["S", "8a", 0, 0, 0.2886]]}}, "measured": ["Measured at an unlisted temperature: a = 12.873 Å, b = 16.835 Å and c = 12.035 Å (Acta Crystallographica E, 2006; COD 2209655). The relaxed volume is 4.8% smaller. In the measured cell, the relaxed fractional coordinates put every atom but H within 0.13 Å of its measured place, and every H within 0.31 Å. A measured place of H is often rough, above all where it was found with X-rays, which hardly see H and put it too near the atom that it is bonded to."], "notes_on_the_results": {"notes": ["DFT reaches this structure both by itself and after a learned potential has taken the relaxation's first steps. No distortion of lower symmetry was looked for, except any that an order of spins or orbitals brings, so the crystal may be unstable against one.", "The strongest bonds, judged by their lengths, form separate C₅H₇N₂ and SO₄ groups, and the shortest contact between those is H–O at 1.65 Å. Between atoms other than H it is O–N at 2.70 Å.", "No moments survive from a start with parallel spins.", "The band gap is direct, at the zone-boundary point k = (0, 1, 0). The conduction bands are as low at a point near k = (0, 0.67, 0), to within 0.01 eV. Here k is in the reciprocal axes of the conventional cell."]}, "run_times": {"relaxation_and_ground_state": ["The learned potential PET-MAD, first guess at the structure, which DFT may not use (66 atoms): 29 s on 4 vCPUs (AMD EPYC).", "r²SCAN+rVV10 single point, 2 runs (66 atoms, 16 k-points, spin-polarised): 20 to 22 s each on 16 vCPUs (Intel Xeon).", "r²SCAN+rVV10 relaxation, 4 runs (66 atoms): from 29 s (75 k-points, 2 steps) to 43 s (16 k-points, 8 steps) on 16 vCPUs (Intel Xeon), summing to 2.5 min.", "r²SCAN+rVV10 single point with band energies, 2 runs (66 atoms, 16 k-points): 22 s (bands at 12 k-points) and 35 s (bands at 35 k-points) on 16 vCPUs (Intel Xeon).", "Together these used 69 vCPU-minutes."]}}